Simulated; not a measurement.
{"formula": "SbF3", "space_group": "Pnma", "property": "refractive index and optical absorption", "method": {"name": "r²SCAN+rVV10 by independent particles, moved to HSE06's gap, without excitons, local fields, phonons or spin–orbit coupling", "program": "dft", "known_error": "In our tests on 54 crystals with direct gaps over 1.2 eV, it missed the refractive index measured below the gap by 3% on average, while Abbe numbers were about a quarter too high, and absorption near the edge was often only half the measured."}, "notes": ["Local fields would lower the index and the absorption most for light polarised perpendicular to its chains. If p, d or f levels of Sb form a band edge, spin–orbit coupling mixes them, which can brighten a weak or forbidden transition, though not one that parity forbids.", "The onsets rest on HSE06's gap, which is too narrow in such halides, and leave out excitons, which lower a real edge and so take back part of that error. In our tests on five, that gap lay from 1.5 eV under the measured edge of absorption to 0.3 above it.", "Coordinates of k are in the reciprocal axes of the conventional cell.", "The remaining notes are on the crystal's structure and ground state.", "The gap of a halide in r²SCAN+rVV10 is typically 25 to 35% too narrow, by our tests."], "caution": "The crystal's structure or ground state is in some doubt; see the notes after the results.", "values": {"refractive_index_at_long_wavelengths": 1.7, "electronic_permittivity": 2.9, "refractive_index_at_589_nm": 1.73, "refractive_index_at_589_nm_by_polarisation": {"along a": 1.67, "along b": 1.76, "along c": 1.76}, "birefringence_at_long_wavelengths": 0.083, "birefringence_at_589_nm": 0.094, "abbe_number": 37, "onset_of_direct_absorption_at_1_per_μm_eV": 6.3, "onset_above_band_gap_eV": 0.01, "onset_of_direct_absorption_at_10_per_μm_eV": 6.4, "direct_absorption_at_589_nm_per_μm": 0, "efficiency_of_an_ideal_solar_cell_0.5_μm_thick_by_direct_absorption_percent": 0.0}, "measured": ["Measured on SbF3 (Ama2): refractive index 1.615 (powder, at 589 nm, middle principal value, grain immersion in white light).", "Measured on SbF3 (Ama2): refractive index 1.62 (at 589 nm, middle principal value).", "Measured on SbF3 (Ama2): refractive index 1.574 (at 589 nm, least principal value).", "Measured on SbF3 (Ama2): refractive index 1.667 (at 589 nm, greatest principal value)."], "structure": {"cell": {"a": 7.604, "b": 7.364, "c": 4.358}, "sites": [["Sb", "4c", 0.0534, 0.25, 0.0469], ["F", "4c", 0.4866, 0.25, 0.8943], ["F", "8d", 0.1411, 0.5734, 0.9046]], "relaxed_in": "r²SCAN+rVV10", "starting_structure": "a guess, made by putting other elements into another crystal's structure, and relaxing or resizing it with learned potentials"}, "ground_state": {"method": "r²SCAN+rVV10", "program": "dft", "energy_above_hull_meV_per_atom": 5, "magnetic_order": "none"}, "notes_on_the_results": {"notes": ["Every transition is moved up by 0.85 eV, which makes the least direct gap 6.30 eV, as in HSE06. That is also its band gap, to within 0.02 eV.", "The transition across r²SCAN+rVV10's least direct gap, at the zone-boundary point k = (0.5, 0, 0.5), is forbidden or nearly so: its Kane energy 2|p|²/m is under 0.01 eV. The first transition at that point whose mean Kane energy is 1 eV or more lies 0.33 eV higher.", "The polarisations' onsets lie close together: their spread, from where one reaches 1 per μm to where all do, is 0.05 eV.", "Up to 13 eV, the mean ε₂, smoothed by 0.1 eV, has peaks of 5.5 at 6.8 eV and 4.1 at 9.6 eV.", "The remaining notes are on the crystal's structure and ground state.", "The crystal's relaxation moved far from the starting structure.", "The crystal lies 5 meV per atom above another structure of this formula, a measured one (COD 1527327) in space group Ama2."]}, "run_times": {"this_property": ["HSE06 single point with band energies (16 atoms, 45 k-points, bands at 8 k-points): 24 s on 16 vCPUs (AMD EPYC).", "r²SCAN+rVV10 single point with independent-particle optics (16 atoms, 72 k-points, 36-point k-mesh for the optics, 124 bands, k·p interpolation between the k-points): 54 s on 4 vCPUs (AMD EPYC).", "r²SCAN+rVV10 single point with independent-particle optics (16 atoms, 72 k-points, 1 k-point for the optics, 32 empty bands): 20 s on 4 vCPUs (AMD EPYC).", "Together these used 11 vCPU-minutes."]}}